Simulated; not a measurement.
{"material": "AlN with Ca on 16.7% of the cation sites and Zr on 16.7% of the cation sites, as a (0001) film at +1% biaxial strain", "wanted": "its permittivity, stiffness and piezoelectric constants", "series": ["AlN with 8 X on cation sites and 8 Zr on cation sites, in a cell of 48 formula units, as a film at +1% strain: the element X changes", "AlN with 8 Ca on cation sites and 8 X on cation sites, in a cell of 48 formula units, as a film at +1% strain: the element X changes", "AlN with n Ca on cation sites and n Zr on cation sites, in a cell of 48 formula units, as a film at +1% strain: the number n changes", "AlN with 8 Ca on cation sites and 8 Zr on cation sites, in a cell of 48 formula units, as a film: the strain changes"], "method": "Plane-wave PAW DFT in our DFT code, at 0 K, in a neutral periodic cell of 48 formula units, Al32Ca8Zr8N48, with a smooth cutoff centred at 570 eV (510 in HSE06). Structures were searched with the learned potential PET-MAD, and relaxed on the forces of r²SCAN+rVV10. The cations are in one fixed quasi-random arrangement. The film is a bulk cell with no surfaces, whose plane is held at this strain from the same composition's stress-free wurtzite phase (positive is tensile). Its height is free. Values in r²SCAN, PBEsol and LDA are each relaxed again in that functional, on its own lattice. Gaps are between the last filled and the first empty level on four k-points that include Γ, after a search for lower electronic states, and HSE06's are on the r²SCAN+rVV10 structures. Optical permittivities and Born charges are by perturbation theory, on k-points that our DFT code refines. The ions' harmonic response, the stiffness and the Berry phases are by finite differences on the k-point (¼, ¼, ¼).", "definitions": "Permittivities are relative and at fixed strain, stiffnesses are at fixed field, and piezoelectric constants are the proper ones. All are those of one domain, with no part from moving walls, hopping defects or a change of phase. Axis 3 is c, from a cation to the anion that it bonds along c, and the tensors are averaged about it. d33f = e33/C33 and e31f = e31 − e33·C13/C33 are a clamped film's, kt² = e33²/(e33² + ε₀·ε33·C33), and the sound speed is the longitudinal one at open circuit. Stiffnesses are the slopes of the stress in the strained state, and C13 is that of σ3. The effective polar frequency is that at which one vibration with all the Born charges' strength would give the ions' part of the permittivity. The shifts are means along axis 3, for a field or a strain along it, and linearity is tested only there. Coordinations are Hoppe's effective ones.", "known_errors": ["Mean errors of r²SCAN+rVV10 against measurements at room temperature, with marks that were set beforehand: undoped wurtzites' stiffness, 5% on 15 values (mark 10%); undoped wurtzites' piezoelectric constants, 17% on 6 values (mark 20%); undoped wurtzites' static permittivity, 8% on 5 values (mark 15%); AlScN's stiffness, 5% on 14 values (mark 10%) and 8% on 6 changes with doping (mark 50%); AlScN's piezoelectric constants e, 10% on 11 values (mark 20%) and 22% on 2 changes with doping (mark 50%); AlScN's piezoelectric constants d, 13% on 7 values (mark 30%); d33 in wurtzite alloys other than AlScN, 57% on 4 values (mark 30%), which misses; their gain in d33, 37% on 6 changes with doping (mark 50%); AlN alloys' coupling, 36% on 7 values (mark 30%) and 65% on 2 changes with doping (mark 50%), which misses; AlN alloys' sound speed, 6% on 5 values (mark 7%) and 20% on 3 changes with doping (mark 50%); AlN alloys' static permittivity, 19% on 8 values (mark 20%); wurtzites' optical permittivity, 12% on 11 values (mark 10%) and 37% on 5 changes with doping (mark 50%), which misses.", "For AlN and its alloys alone, the sizes were off by these amounts: static permittivity −35 to +15% (9 values); constants e −13 to +24% (14 values); constants d −22 to +28% (9 values); coupling −4 to +94% (7 values); stiffness −16 to +14% (19 values); optical permittivity −6 to −3% (3 values).", "Most alloys' measured values are films' or resonators', and laboratories differ by up to about half, so that error may not all be the method's. Strained films, GaN's piezoelectric constants and hosts other than AlN, GaN and ZnO weren't checked against measurements.", "Against denser k-meshes, in three alloys, the semilocal permittivities, stiffnesses and e33 moved by 0.2% at most, and the shears' e by under 2%.", "In 8 polar cells VASP, along our DFT code's patterns of shifts, differed on average by 12.6% in the ions' part of ε33, 1.2% in e33 and 0.3% in C33.", "In 12 nitride alloys, the standard deviation between two or three quasi-random arrangements was 0 to 8% in e33, 1 to 12% in d33f and 0 to 5% in ε33."], "phases": {"wurtzite": {"static_permittivity_33": {"r²SCAN+rVV10": 13.71, "r²SCAN": 14.03, "PBEsol": 14.61, "LDA": 14.22}, "static_permittivity_11": {"r²SCAN+rVV10": 10.36, "r²SCAN": 10.39, "PBEsol": 10.97, "LDA": 10.77}, "optical_permittivity_33": {"r²SCAN+rVV10": 5.28, "r²SCAN": 5.25, "PBEsol": 5.83, "LDA": 5.78}, "optical_permittivity_11": {"r²SCAN+rVV10": 5.12, "r²SCAN": 5.09, "PBEsol": 5.62, "LDA": 5.57}, "e33_C_per_m2": {"r²SCAN+rVV10": 2.01, "r²SCAN": 1.88, "PBEsol": 2.17, "LDA": 2.34}, "e31_C_per_m2": {"r²SCAN+rVV10": -0.65, "r²SCAN": -0.64, "PBEsol": -0.67, "LDA": -0.71}, "e15_C_per_m2": {"r²SCAN+rVV10": -0.26, "r²SCAN": -0.24, "PBEsol": -0.27, "LDA": -0.28}, "d33f_pm_per_V": {"r²SCAN+rVV10": 9.92, "r²SCAN": 9.24, "PBEsol": 11.91, "LDA": 12.47}, "e31f_C_per_m2": {"r²SCAN+rVV10": -1.77, "r²SCAN": -1.65, "PBEsol": -1.99, "LDA": -2.19}, "thickness_coupling_kt2_percent": {"r²SCAN+rVV10": 14.1, "r²SCAN": 12.2, "PBEsol": 16.7, "LDA": 18.8}, "C33_GPa": {"r²SCAN+rVV10": 203, "r²SCAN": 203, "PBEsol": 183, "LDA": 188}, "C11_GPa": {"r²SCAN+rVV10": 260, "r²SCAN": 259, "PBEsol": 247, "LDA": 260}, "C12_GPa": {"r²SCAN+rVV10": 127, "r²SCAN": 123, "PBEsol": 124, "LDA": 133}, "C13_GPa": {"r²SCAN+rVV10": 112, "r²SCAN": 109, "PBEsol": 111, "LDA": 119}, "C44_GPa": {"r²SCAN+rVV10": 86, "r²SCAN": 86, "PBEsol": 81, "LDA": 85}, "sound_speed_along_c_km_per_s": {"r²SCAN+rVV10": 8.05, "r²SCAN": 7.99, "PBEsol": 7.76, "LDA": 7.87}, "gap_eV": {"r²SCAN+rVV10": 1.87, "r²SCAN": 1.9, "PBEsol": 1.54, "LDA": 1.48, "HSE06": 2.63}, "lattice_constants_A": {"r²SCAN+rVV10": [3.339, 5.092], "r²SCAN": [3.343, 5.107], "PBEsol": [3.343, 5.077], "LDA": [3.318, 5.023]}, "what_explains_them_in_r²SCAN+rVV10": {"c_over_a": 1.525, "mean_u": 0.395, "least_and_most_buckling_of_a_column_A": [0.16, 0.72], "volume_per_cation_site_A3": 24.58, "density_g_per_cm3": 3.641, "by_element": {"Al": {"coordination": 3.9, "bond_A": 1.918, "bader_charge_e": 2.48, "born_charge_11_33_e": [2.65, 2.75], "shift_against_N_pm_per_MV_per_cm": 0.33, "shift_against_N_pm_per_percent_of_strain": 0.87}, "Ca": {"coordination": 4.1, "bond_A": 2.292, "bader_charge_e": 1.44, "born_charge_11_33_e": [2.16, 2.25], "shift_against_N_pm_per_MV_per_cm": 0.48, "shift_against_N_pm_per_percent_of_strain": 2.24}, "Zr": {"coordination": 4.0, "bond_A": 2.074, "bader_charge_e": 2.27, "born_charge_11_33_e": [3.77, 4.08], "shift_against_N_pm_per_MV_per_cm": 0.51, "shift_against_N_pm_per_percent_of_strain": 2.06}, "N": {"coordination": 3.5, "bond_A": 1.956, "bader_charge_e": -2.27, "born_charge_11_33_e": [-2.75, -2.89]}}, "mean_stress_in_the_plane_GPa": 2.7, "effective_polar_frequency_11_33_per_cm": [546, 451], "ions'_part_of_the_permittivity_33": {"linear": 8.43, "between fields of ±1 MV/cm": 8.44}, "with_the_ions_clamped": {"e33_C_per_m2": -0.48, "C33_GPa": 354}, "ions'_part_of_e33_C_per_m2": {"linear": 2.49, "between strains of ±0.5%": 2.49}}}}, "changes": {"from": "AlN with Ca on 16.7% of the cation sites and Zr on 16.7% of the cation sites, as a (0001) film at 0% biaxial strain", "the wurtzite phase's static permittivity along c": {"r²SCAN+rVV10": 0.34, "r²SCAN": 0.31, "PBEsol": 0.46, "LDA": 0.46, "methods_agree_on_the_sign": "yes"}, "the wurtzite phase's e33, in C/m²": {"r²SCAN+rVV10": 0.21, "r²SCAN": 0.21, "PBEsol": 0.24, "LDA": 0.26, "methods_agree_on_the_sign": "yes"}, "the wurtzite phase's d33 with its plane clamped, in pm/V": {"r²SCAN+rVV10": 1.75, "r²SCAN": 1.66, "PBEsol": 2.31, "LDA": 2.4, "methods_agree_on_the_sign": "yes"}, "the wurtzite phase's thickness coupling kt², in %": {"r²SCAN+rVV10": 3.1, "r²SCAN": 2.8, "PBEsol": 3.8, "LDA": 4.1, "methods_agree_on_the_sign": "yes"}, "the wurtzite phase's C33, in GPa": {"r²SCAN+rVV10": -17, "r²SCAN": -17, "PBEsol": -18, "LDA": -19, "methods_agree_on_the_sign": "yes"}}, "r²SCAN+rVV10_structure_of_the_wurtzite_phase": {"cell_A": [[10.016, 0.0, 0.0], [0.0, 11.565, 0.0], [0.0, 0.0, 10.183]], "fractional_positions": {"Al": "0.9978 0.0125 0.9988; 0.1663 0.2410 0.0035; 0.0011 0.1561 0.2501; 0.9932 0.0088 0.5045; 0.1506 0.2580 0.5035; 0.9951 0.1721 0.7503; 0.1580 0.4131 0.7453; 0.9865 0.6738 0.2637; 0.1589 0.9312 0.2582; 0.9886 0.4973 0.5172; 0.9878 0.6703 0.7428; 0.1573 0.9203 0.7511; 0.3283 0.1654 0.2629; 0.5085 0.4057 0.2621; 0.5115 0.2490 0.4996; 0.3371 0.4963 0.0173; 0.5061 0.7383 0.9986; 0.5142 0.9236 0.2647; 0.5216 0.7523 0.5045; 0.5121 0.9009 0.7460; 0.8345 0.2438 0.9926; 0.6717 0.1567 0.2612; 0.6762 0.9970 0.5052; 0.8336 0.2439 0.5064; 0.6731 0.1648 0.7410; 0.8295 0.4107 0.7468; 0.6571 0.4930 0.9984; 0.8363 0.9245 0.2637; 0.6787 0.4999 0.5085; 0.8281 0.7560 0.5117; 0.6749 0.6637 0.7496; 0.8424 0.9290 0.7459", "Ca": "0.1599 0.4060 0.2355; 0.3438 0.9922 0.9912; 0.3427 0.0010 0.4906; 0.3270 0.1595 0.7285; 0.5065 0.4165 0.7418; 0.3385 0.6830 0.7549; 0.6686 0.0026 0.9897; 0.8184 0.7664 0.9810", "Zr": "0.9932 0.4982 0.9786; 0.1513 0.7582 0.0063; 0.1547 0.7566 0.4965; 0.5014 0.2529 0.0047; 0.3408 0.6734 0.2373; 0.3276 0.4905 0.4919; 0.8323 0.4069 0.2489; 0.6764 0.6669 0.2466", "N": "0.9962 0.9998 0.1928; 0.1633 0.2169 0.1875; 0.9938 0.1686 0.4393; 0.1395 0.4204 0.4563; 0.0050 0.0126 0.6885; 0.1338 0.2637 0.6872; 0.0012 0.1756 0.9411; 0.1764 0.4124 0.9609; 0.9749 0.5242 0.1834; 0.1490 0.7578 0.2178; 0.9797 0.6577 0.4523; 0.1358 0.9215 0.4389; 0.9935 0.5005 0.7119; 0.1333 0.7619 0.6940; 0.0034 0.6643 0.9264; 0.1430 0.9199 0.9404; 0.3388 0.9965 0.2359; 0.5059 0.2435 0.2152; 0.3268 0.2067 0.4467; 0.5237 0.4148 0.4503; 0.3346 0.9563 0.7137; 0.5244 0.2348 0.6770; 0.3290 0.1843 0.9508; 0.4926 0.4253 0.9683; 0.3588 0.4976 0.2140; 0.5130 0.7644 0.1908; 0.3467 0.6765 0.4489; 0.5361 0.9019 0.4437; 0.3051 0.4943 0.6847; 0.5356 0.7478 0.6809; 0.3313 0.6615 0.9992; 0.5142 0.8772 0.9259; 0.6734 0.0007 0.2171; 0.8355 0.2346 0.1859; 0.6757 0.1640 0.4455; 0.8348 0.4118 0.4528; 0.6743 0.0001 0.6942; 0.8346 0.2502 0.6921; 0.6749 0.1885 0.9263; 0.8161 0.4077 0.9434; 0.6601 0.4872 0.1914; 0.8410 0.7642 0.2140; 0.6763 0.6609 0.4473; 0.8392 0.9181 0.4544; 0.6990 0.5117 0.6871; 0.8325 0.7557 0.7012; 0.6451 0.6427 0.9404; 0.8597 0.9419 0.9225"}}, "run_times": ["one phase's search with PET-MAD, and its r²SCAN+rVV10 relaxations in our DFT code, 2 runs (96 atoms): 194 to 240 s each on 8 vCPUs (AMD EPYC).", "one phase's r²SCAN+rVV10 relaxations in our DFT code as a clamped film, with starts and steps from PET-MAD (96 atoms): 177 s on 8 vCPUs (Intel Xeon).", "r²SCAN+rVV10 relaxations and responses to fields and strains, for 1 phase, in our DFT code (96 atoms): 2,335 s on 16 vCPUs (Intel Xeon).", "the phases relaxed again in r²SCAN, in our DFT code, with steps from PET-MAD (96 atoms): 121 s on 8 vCPUs (Intel Xeon).", "r²SCAN relaxations and responses to fields and strains, for 1 phase, in our DFT code (96 atoms): 692 s on 16 vCPUs (AMD EPYC).", "the phases relaxed again in PBEsol, in our DFT code, with steps from PET-MAD (96 atoms): 61 s on 8 vCPUs (AMD EPYC).", "PBEsol relaxations and responses to fields and strains, for 1 phase, in our DFT code (96 atoms): 372 s on 16 vCPUs (AMD EPYC).", "the phases relaxed again in LDA, in our DFT code, with steps from PET-MAD (96 atoms): 129 s on 8 vCPUs (Intel Xeon).", "LDA relaxations and responses to fields and strains, for 1 phase, in our DFT code (96 atoms): 226 s on 16 vCPUs (AMD EPYC).", "HSE06 single points in our DFT code, with a search for lower electronic states (96 atoms): 12 s on one H100."]}